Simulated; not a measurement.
{"formula": "AgCu2NiCl6", "space_group": "P-1", "property": "electric field gradients and quadrupole couplings", "method": {"name": "r²SCAN+U (U = 3 eV on Cu and 2.4 eV on Ni)", "program": "our DFT code", "known_error": "In our tests on 74 crystals, none a known magnet or with a U, 83 quadrupole couplings lay typically 10% from the measured ones, but small ones can be far off, and in four salts with nearly degenerate d orbitals Fe's Mössbauer splittings were mostly 1.6 to 3 times too large."}, "notes": ["The gradients are for atoms at rest. Vzz is the tensor's principal value of largest size. A coupling is the size of eQVzz/h, for the isotope's tabulated quadrupole moment Q (Stone, IAEA, INDC(NDS)-0833, 2021). A site's number counts its element's sites in the structure's order.", "The gradient at Ni is less sure than the known error says. In our repeats of gradients over 0.3 × 10²¹ V/m² that passed our other checks, our DFT code's and VASP's sizes differed by over a quarter at 17 of 48 sites of Ni and 12 of 44 of Ir, against 4% of all others.", "The gradients are those of the magnetic state, whose order, uneven filling of the orbitals or slight distortion can give a site a gradient or an asymmetry that the structure's symmetry forbids. Where it makes a site's atoms differ, the largest is given. An NQR line leaves out the hyperfine field of that order, which would split it.", "The remaining notes are on the crystal's structure and ground state.", "r²SCAN+U can choose the wrong magnetic order, or give one to a crystal that really has none.", "With a U, an order of the d orbitals can distort a crystal far more than it really does."], "caution": "Some of these results are doubtful; see the notes after them.", "values": {"sites": {"Ag": {"Vzz_1e21_V_per_m2": -1.73, "asymmetry": 0.98}, "Cu": {"Vzz_1e21_V_per_m2": 2.02, "asymmetry": 0.38, "Vzz_axis": "at 81° to its shortest bond (to Cl)", "isotope": "63Cu", "quadrupole_coupling_size_MHz": 10.7, "highest_NQR_line_MHz": 5.49}, "Ni": {"Vzz_1e21_V_per_m2": 1.31, "asymmetry": 0.22, "isotope": "61Ni", "quadrupole_coupling_size_MHz": 5.12, "highest_NQR_line_MHz": 2.58}, "Cl1": {"Vzz_1e21_V_per_m2": -11.9, "asymmetry": 0.45, "isotope": "35Cl", "quadrupole_coupling_size_MHz": 23.5, "highest_NQR_line_MHz": 12.1}, "Cl2": {"Vzz_1e21_V_per_m2": -11.5, "asymmetry": 0.22, "isotope": "35Cl", "quadrupole_coupling_size_MHz": 22.8, "highest_NQR_line_MHz": 11.5}, "Cl3": {"Vzz_1e21_V_per_m2": -13.0, "asymmetry": 0.46, "isotope": "35Cl", "quadrupole_coupling_size_MHz": 25.6, "highest_NQR_line_MHz": 13.2}}}, "structure": {"cell": {"a": 6.246, "b": 6.4, "c": 6.96, "alpha": 64.05, "beta": 63.87, "gamma": 61.37}, "sites": [["Ag", "1a", 0, 0, 0], ["Cu", "2i", 0.2202, 0.2331, 0.2972], ["Ni", "1h", 0.5, 0.5, 0.5], ["Cl", "2i", 0.114, 0.4164, 0.736], ["Cl", "2i", 0.2685, 0.8821, 0.2665], ["Cl", "2i", 0.4278, 0.7285, 0.7349]], "relaxed_in": "r²SCAN+U (U = 3 eV on Cu and 2.4 eV on Ni)", "starting_structure": "a calculated one from the Alexandria database"}, "ground_state": {"method": "r²SCAN+U", "program": "our DFT code", "energy_above_hull_meV_per_atom": 68, "magnetic_order": "ferrimagnetic"}, "notes_on_the_results": {"notes": ["By Löwdin's projections, Cu's d orbitals hold 9.69 electrons, and dxy + dx²−y² − (dxz + dyz)/2 − dz² is −0.11, with z along the axis of Vzz. These counts move charge from anions to cations, so they compare only between sites with like neighbours, and to about 0.03 electron. A positive imbalance makes Vzz more positive, but uneven p orbitals, which aren't counted, often outweigh it.", "At Ag, Ni, Cl1, Cl2 and Cl3, a coarser mesh of k-points may change the gradient by up to a quarter, or by 0.04 × 10²¹ V/m² where it is small.", "Where the asymmetry is near 1, Vzz's sign and axis say little.", "The remaining notes are on the crystal's structure and ground state.", "The crystal's relaxation began in space group R-3 with 10 atoms in the primitive cell, and didn't keep that symmetry.", "The electrons with a U may settle in several states, and this is the lowest that a search found in this cell.", "The crystal comes out as a metal with its U, which suits insulators: a U favours moments, and an order of charges or orbitals that would open a gap can be missed."]}, "run_times": {"this_property": ["Our DFT code, r²SCAN+U single point with electric field gradients, 2 runs (10 atoms, spin-polarised): 3.2 min (900 k-points) and 19 min (2,028 k-points) on 16 vCPUs.", "Our DFT code, r²SCAN+U single point (10 atoms, 448 k-points, spin-polarised): 47 s on 16 vCPUs (AMD EPYC).", "Together these used 6.0 vCPU-hours."]}}